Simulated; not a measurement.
{"formula": "Na4Ga3Ge3O12Br", "space_group": "P-43n", "property": "Bader charges", "method": {"name": "r²SCAN, with Bader's analysis of the density", "program": "our DFT code", "known_error": "In our tests on over 100 crystals, our DFT code's and VASP's mean charges of an element differed by 0.01 e in the median, and by about 0.3 e at most, in perchlorates, where our DFT code's match a calculation with all the electrons."}, "notes": ["A Bader charge is not an oxidation state: in a salt it's usually smaller, and in an alloy it also counts how the atoms share the space.", "Our own script averages the atoms' charges, and gives any maximum of the density on a bond between two like atoms of a non-metal or metalloid to those atoms.", "The remaining notes are on the crystal's structure and ground state.", "The gap in r²SCAN is typically 20 to 30% too narrow, by our tests."], "values": {"mean_charges_e": {"Na": 0.89, "Ga": 1.98, "Ge": 2.49, "O": -1.34, "Br": -0.86}, "mean_basin_volumes_Å3": {"Na": 9.5, "Ga": 9.2, "Ge": 8.2, "O": 19.1, "Br": 53.7}}, "structure": {"cell": {"a": 9.176}, "sites": [["Na", "8e", 0.1768, 0.1768, 0.1768], ["Ga", "6c", 0.25, 0.5, 0], ["Ge", "6d", 0.25, 0, 0.5], ["O", "24i", 0.0787, 0.3604, 0.6467], ["Br", "2a", 0, 0, 0]], "relaxed_in": "r²SCAN", "starting_structure": "a calculated one from the Materials Cloud three-dimensional crystals database, as copied in the data set Massive Atomic Diversity"}, "ground_state": {"method": "r²SCAN", "program": "our DFT code", "energy_above_hull_meV_per_atom": 0, "magnetic_order": "none"}, "notes_on_the_results": {"notes": ["The basins leave out 3% of the cell, where the density is under 0.001 electrons per bohr³."]}, "run_times": {"this_property": ["Our DFT code, r²SCAN single point with Bader charges (46 atoms, 54 k-points): 27 s on 16 vCPUs (AMD EPYC)."]}}